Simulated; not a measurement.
{"formula": "Nb2P4O15", "space_group": "P2_1", "property": "point defect", "of": {"defect": "C on O's site", "site": ["O", "2a", 0.4818, 0.7692, 0.7213]}, "method": {"name": "HSE06 supercell at one k-point, with the atoms held where r²SCAN left them after a search in PBEsol, and corrected for its size", "program": "VASP 6.6.1, with our DFT code for the band gap and the permittivities, and pydefect 0.10.1 for the correction"}, "notes": ["Charges from +2 to −2 were calculated, in a supercell of 84 atoms whose images lie 10.7 Å apart. There, at one mean-value k-point, away from Γ, VASP relaxed 17 defect structures with PBEsol, and then, with r²SCAN, the best at each charge that the defect held. A relaxation stops, often at its first step in the second functional, once it is predicted to gain under 4 meV more in the first or 8 meV in the second, and that gain is counted. One that runs out of steps may have up to 50 meV left. The size correction (after Kumagai and Oba) uses a static permittivity of 6.6 to 8.3 by axis. Of three sites it is on the one that is lowest at a charge of −2, by 0.80 and 2.40 eV in PBEsol. Its other charges were started only there, and on another site its levels may differ. Of the 30 sites that O has, only three were calculated.", "Only the nearest neighbours are listed, so longer bonds may be left out.", "In such a compound of Nb, HSE06's gap may be too wide as well as too narrow, and the levels' depths err with it.", "The remaining notes are on the crystal's structure and ground state.", "In a wide-gap oxide of Ti, V, Nb, Ta, Mo or W, the gap in r²SCAN is typically 0 to 15% below the measured edge of absorption, by our tests."], "caution": "Some of these results are doubtful; see the notes after them.", "structure": {"cell": {"a": 8.435, "b": 6.649, "c": 10.951, "beta": 105.79}, "sites": [["Nb", "2a", 0.1961, 0, 0.4017], ["Nb", "2a", 0.2158, 0.9766, 0.8975], ["P", "2a", 0.1732, 0.6731, 0.1432], ["P", "2a", 0.1901, 0.2971, 0.6577], ["P", "2a", 0.413, 0.6149, 0.6113], ["P", "2a", 0.4163, 0.3512, 0.1456], ["O", "2a", 0.0153, 0.5566, 0.094], ["O", "2a", 0.0355, 0.4152, 0.5983], ["O", "2a", 0.1606, 0.2149, 0.3159], ["O", "2a", 0.1707, 0.809, 0.7769], ["O", "2a", 0.1735, 0.809, 0.2534], ["O", "2a", 0.1993, 0.2271, 0.7909], ["O", "2a", 0.2193, 0.1273, 0.5739], ["O", "2a", 0.2218, 0.7826, 0.0376], ["O", "2a", 0.2815, 0.7108, 0.5113], ["O", "2a", 0.3089, 0.1986, 0.0661], ["O", "2a", 0.319, 0.5193, 0.1975], ["O", "2a", 0.3451, 0.4425, 0.6823], ["O", "2a", 0.4463, 0.0215, 0.4294], ["O", "2a", 0.464, 0.957, 0.9143], ["O", "2a", 0.4818, 0.7692, 0.7213]], "relaxed_in": "r²SCAN", "starting_structure": "a calculated one from the Materials Project"}, "values": {"host_band_gap_eV": 5.34, "stable_charges": null, "transition_levels": [{"charges": "+2/+1", "above_valence_band_eV": 2.4, "below_conduction_band_eV": 2.94}, {"charges": "+1/0", "above_valence_band_eV": 3.53, "below_conduction_band_eV": 1.81}, {"charges": "0/-1", "above_valence_band_eV": null, "below_conduction_band_eV": null}]}, "ground_state": {"method": "r²SCAN", "program": "our DFT code", "energy_above_hull_meV_per_atom": 15, "magnetic_order": "none"}, "notes_on_the_results": {"notes": ["VASP then ran HSE06 on five of the defect's structures and on the perfect cell, with the atoms held. Those are the states that were stable in r²SCAN or might become so, and the hybrid hasn't tested any other charge. The valence-band top is the perfect cell's highest level, moved by r²SCAN's step from its k-point to the true top, and the gap of 5.3 eV is HSE06's by our DFT code.", "The study in r²SCAN has these doubts. At a charge of −1, but for the move of the conduction-band bottom to HSE06's, electrons are bound hardly more deeply than in the perfect crystal, if at all, and may lie on the host. So that charge isn't counted. Whether a charge more negative than 0 is stable isn't known, since that turns on an energy that this method can't give. The hybrid ran only on its structures, so a level beside a charge of −1 isn't settled here either.", "As the Fermi level rises through the gap, the defect's charge seems to go from +2 to +1, then 0, then −1. (+2/+1) lies 2.40 eV above the valence-band top and 2.94 eV below the conduction-band bottom. (+1/0) lies 3.53 eV above the valence-band top and 1.81 eV below the conduction-band bottom. (0/−1) isn't settled, and came out 4.71 eV above the valence-band top and 0.63 eV below the conduction-band bottom.", "Counting from the valence-band top, the study from r²SCAN's energies, in the same gap, has (+2/+1) at 2.35 eV; (+1/0) at 3.58 eV; (0/−1) at 4.88 eV. Not all of that study's levels are settled.", "At a charge of −1, with one unpaired electron and 88% of the atoms' spin on one Nb, it has 1 O at 1.39 Å and 2 P at 1.71 Å, where O had 2 P at 1.57 Å, and lies 0.8 Å off the site, and one O atom has moved 0.8 Å towards the defect's site. At a charge of 0, it has 1 O at 1.38 Å and 2 P at 1.72 Å, where O had 2 P at 1.57 Å, and lies 0.8 Å off the site, and 2 O atoms have moved 0.6 to 0.8 Å towards the defect's site. At a charge of +1, with one unpaired electron and 76% of the atoms' spin on one C and one Nb, it has 1 O at 1.33 Å, where O had 2 P at 1.57 Å (of which 2 P are now 1.79 Å away), and lies 0.9 Å off the site, and 2 O atoms have moved 0.6 to 0.8 Å towards the defect's site. At a charge of +2, it has 1 O at 1.25 Å, where O had 2 P at 1.57 Å (of which 2 P are now 1.86 Å away), and lies 0.9 Å off the site, and one O atom has moved 0.8 Å towards the defect's site.", "At a charge of +2, HSE06 leaves a force of 1.7 eV/Å, net of any in the perfect cell, on an atom, so that state might gain up to some tenths of an eV by relaxing.", "The remaining notes are on the crystal's structure and ground state.", "The crystal's relaxation began in space group P1 with 42 atoms in the primitive cell, and ended within 0.03 Å of the higher symmetry of space group P2_1."], "on_the_method": {"known_error": "Only two deep acceptors' levels were checked, which were 0.06 and 0.13 eV deeper than measured."}}, "run_times": {"this_property": ["Our DFT code, r²SCAN single point, 2 runs (42 atoms): 22 s (18 k-points) and 73 s (72 k-points) on 16 vCPUs (Intel Xeon).", "Our DFT code, HSE06 single point with band energies (42 atoms, 12 k-points, bands at 1 k-point): 7.6 min on 16 vCPUs (Intel Xeon).", "Our DFT code, r²SCAN single point with band energies (42 atoms, 45 k-points, bands at 4 k-points): 46 s on 16 vCPUs (Intel Xeon).", "Our DFT code, r²SCAN DFPT Γ-point phonons, permittivity and Born charges with their ground state (42 atoms, 18 k-points, further k-points of its own for the field's response): 4.5 min on 16 vCPUs (AMD EPYC).", "pydefect, finite-size charge corrections, 22 runs: 1 to 3 s each on 4 vCPUs, summing to 42 s.", "Its runs, timed or not, include those on the perfect crystal, and the semilocal search for the defect's structures."]}}